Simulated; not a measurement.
{"formula": "LuYO2(O2)", "space_group": "Cm", "property": "point defect", "of": {"defect": "O vacancy", "site": ["O", "2a", 0.5872, 0, 0.7842]}, "method": {"name": "r²SCAN supercell at one k-point, searched from several starting structures in PBEsol, corrected for its size, and set against HSE06's band edges", "program": "VASP 6.6.1, with our DFT code for the band edges and the permittivity, and pydefect 0.10.1 for the correction", "known_error": "Seven anion vacancies' levels were 0.6 eV from measured ones on average; formation energies were 0.5 eV off for Schottky and Frenkel pairs, nearly all in halides, and a like calculation of neutral oxygen vacancies was 0.8 eV off."}, "notes": ["The remaining notes are on the crystal's structure and ground state.", "The gap in r²SCAN is typically 20 to 30% too narrow, by our tests."], "caution": "Some of these results are doubtful; see the notes after them.", "structure": {"cell": {"a": 6.77, "b": 3.65, "c": 6.103, "beta": 96.04}, "sites": [["Lu", "2a", 0, 0, 0], ["Y", "2a", 0.3635, 0, 0.457], ["O", "2a", 0.0346, 0, 0.3693], ["O", "2a", 0.327, 0, 0.0773], ["O", "2a", 0.5872, 0, 0.7842], ["O", "2a", 0.7745, 0, 0.6817]], "relaxed_in": "r²SCAN", "starting_structure": "a calculated one from the Alexandria database"}, "values": {"stable_charges": null, "transition_levels": null, "formation_energy_with_fermi_level_at_valence_band_top_eV": null, "formation_energy_with_fermi_level_in_mid_gap_eV": null}, "ground_state": {"method": "r²SCAN", "program": "our DFT code", "energy_above_hull_meV_per_atom": 17, "magnetic_order": "none"}, "notes_on_the_results": {"notes": ["Charges from +2 to −2 were calculated, in a supercell of 66 atoms whose images lie 9.5 Å apart. There, at one mean-value k-point, away from Γ, VASP relaxed nine defect structures with PBEsol, and then, with r²SCAN, the best at each charge that the defect held. A relaxation stops, often at its first step in the second functional, once it is predicted to gain under 4 meV more in the first or 8 meV in the second, and that gain is counted. One that runs out of steps may have up to 50 meV left. The size correction (after Kumagai and Oba) uses a static permittivity of 10.4 to 11.6 by axis. Of three sites it is on the one that is lowest at a charge of 0, by 0.12 and 0.13 eV in PBEsol. Its other charges were started only there, and on another site its levels may differ. Of the four sites that O has, only three were calculated.", "The band edges are HSE06's, by our DFT code, 5.9 eV apart. Aligned by the mean electrostatic potential, HSE06's valence-band top lies 0.90 eV below r²SCAN's, and its conduction-band bottom 0.61 eV above r²SCAN's, whose gap is 4.35 eV with the supercell's settings. Unless it is said below, a deep level stays put while those edges move, so its depth changes by that edge's shift.", "The defect's levels aren't settled, since at a charge of −2 a run didn't finish or didn't settle.", "The study goes on without counting those runs of the defect, so none of the numbers below is settled. That leaves no calculated state at a charge of −2, though one there may be stable. It may lie far lower, so any formation energy below may be far too high, and any charge beyond those that were calculated is a guess. As the Fermi level rises through the gap, the defect's charge goes from 0 to −1. (0/−1) lies 2.74 eV above the valence-band top and 3.11 eV below the conduction-band bottom.", "At a charge of 0, its nearest O (at first 1.47 Å away) moves about 0.25 Å inwards. At a charge of −1, with one unpaired electron and 85% of the atoms' spin on two O, its nearest O (at first 1.47 Å away) moves about 0.2 Å inwards.", "Formation energy, not settled: 0.51 eV with the Fermi level in mid-gap (0.69 eV at the valence-band top and −2.42 eV at the conduction-band bottom), with a chemical potential, counted from the element at 0 K, of 0.00 eV for O. By these energies the crystal can't form from O₂ at 1000 K and 1 bar (−1.10 eV for O), so, of the growths that its competing phases allow, the one that needs the least of that gas is taken, whether or not it is the best. Where the energy is below zero, the defect would form until it had moved the Fermi level. These energies put the crystal 14 meV per atom above its competing phases of other formulas, which is within the functional's error, so it is taken as level with them, which narrows the chemical potentials' range or fixes them.", "At a charge of 0 the defect can capture an electron from the conduction-band bottom, which frees 3.11 eV. Its luminescence isn't settled, since with the atoms held the charge of −1 didn't stay on the defect, so these numbers are only for information. The atoms then move, by 2.8 amu^½ Å in mass-weighted distance, and give 2.65 eV to phonons, so the emission peaks at 0.46 eV. Of that relaxation, 0.12 eV is the correction for the cell's size, mostly for the ions' polarisation beyond it. The motion and its forces are only those within the cell. By the forces that set off that motion, the phonons' mean energy is 38 meV, and so the Huang–Rhys factor is 69. That makes the band 0.75 eV wide at half its height in the cold, and 0.95 eV at 300 K. The two states' parabolas cross 0.02 eV up, which is the classical barrier to capture without light. Any error in HSE06's gap passes into these energies.", "At a charge of −2 at least one starting structure didn't settle, or rearranged the whole cell, and is left out."]}, "run_times": {"this_property": ["Our DFT code, r²SCAN single point (6 atoms, 128 k-points): 10 s on 4 vCPUs (Intel Xeon Platinum 8488C).", "Our DFT code, HSE06 single point with band energies (6 atoms, 75 k-points, bands at 8 k-points): 32 s on 16 vCPUs (AMD EPYC).", "Our DFT code, r²SCAN single point with band energies (6 atoms, 256 k-points, bands at 4 k-points): 7 s on 4 vCPUs (Intel Xeon 6975P-C).", "Our DFT code, r²SCAN DFPT Γ-point phonons, permittivity and Born charges with their ground state (6 atoms, 128 k-points, further k-points of its own for the field's response): 22 s on 4 vCPUs (Intel Xeon 6975P-C).", "pydefect, finite-size charge corrections, 8 runs: 2 to 3 s each on 4 vCPUs (AMD EPYC), summing to 17 s.", "Its runs, timed or not, include those on the perfect crystal, and any on an element, but not those behind its hull of competing phases."]}}